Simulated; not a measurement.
{"pair": "Si–Cu", "atomic_numbers": [14, 29], "series": ["Short-range repulsion between Si and another atom", "Short-range repulsion between Cu and another atom"], "about": "The energy of two neutral atoms as they're pushed together, over that of the separate atoms in the same method. It sets how an ion scatters and slows in plasma etching, sputtering and implantation. Each value is that of the lowest electronic state found with the nuclei at rest. A real collision can be too fast to stay in that state, and can eject electrons, and in a solid the neighbours change the last few eV.", "method": "All-electron calculations in PySCF, spin-unrestricted, with scalar relativity (spin-free X2C), Gaussian nuclei, density fitting and no spin–orbit coupling. The basis is Dyall's uncontracted all-electron triple-zeta one, to which we added even-tempered diffuse functions, and d and f functions in its gaps. It has no counterpoise correction. Of the functionals, r²SCAN is the main one, and only ωB97M-V has a term for dispersion.", "search": "At each distance r²SCAN searched the spins and the numbers of filled σ, π, δ and φ orbitals, in the like double-zeta basis, with real orbitals and the symmetry C2v. It moved one electron at a time, tried the neighbouring distances' configurations and orbitals, and tried opposite spins on the two atoms. The other methods ranked up to twelve of its configurations within 2 eV of its lowest, in that basis. Its own lowest few and each of theirs were then run in the triple-zeta basis, where each method gives its lowest. They all start from r²SCAN's orbitals, so they can miss a state that it puts higher or lacks, as where Hartree–Fock would part the two spins further, or slide into another of the same symmetry. No solution's stability was tested, so one may be a saddle point, and too high. For each free atom, up to eight within 2 eV were run in every method. A d-block atom was also run from every high-spin filling of its s and d orbitals, and of their hybrids. Under about 100 eV, Hartree–Fock then made a like search of its own for the pair, and gives the lower of its two results. MP2 and CCSD(T) weren't run on that search's states.", "correlated_methods": "CCSD(T) is unrestricted MP2 in the triple-zeta basis, plus the difference between CCSD(T) and MP2 in the double-zeta one, without its highest empty orbitals. For the pair it's the lowest over the configurations that are lowest in r²SCAN, ωB97M-V or MP2. A run with an amplitude over 0.6 has broken down, and isn't counted, for the pair or for an atom. CCSD(T) also needs the same Hartree–Fock determinant in both bases. So under 100 eV it isn't given where a jump in the difference between their MP2 correlation energies suggests otherwise, as at about 0.2% of points. MP2 and CCSD(T) correlate the outer 31 of the 43 electrons, and are given only at distances where a gap still lies between those and the rest. In MP2 tests of four heavy pairs that freeze shallow shells, that raised the repulsion by up to 4% at 20 to 110 eV, and by up to 16% at a few eV.", "formulas": "ZBL, Kr–C and Molière aren't calculations of this pair. They're the general screened Coulomb formulas that simulators of sputtering and implantation use, with the last two on Firsov's screening length, as in SDTrimSP's manual (Mutzke et al., report IPP 2019-02).", "numerical_checks": "A sample of 89 pairs was searched again, about twice as widely. Atoms with open d shells are the hardest to search, and there is one such atom in 39 of those pairs, and two in 14. Of the sample's 1845 distances, the second search was over 0.05 eV lower at 5 (at worst by 0.08 eV, for Mg–La at 2.2 Å, or 4% of its energy of 2.11 eV), and the first at 4 (at worst by 0.12 eV, for Br–Zr at 2 Å, or 7.1% of its energy of -1.67 eV). At 24 test geometries of 12 pairs, a much finer grid, exact integrals on the same density, and dropping fewer nearly dependent functions each moved r²SCAN's repulsion by at most 0.004 eV, and at most 0.7%.", "lab_check": "This sort of pair hasn't been checked against measurements, which we have only for pairs of noble gases. Pairs of noble gases missed our check against 26 curves of 14 pairs, which were fitted to the scattering of fast beams between 1954 and 1974, and mostly come from one review (Leonas, Sov. Phys. Usp. 15, 266 (1973)). At the middles of those curves, from 0.4 to 78 eV, r²SCAN's closest approach is off by a mean 5.4% (the mark was 5%, the signed mean is +3.7% and the worst 13%), CCSD(T)'s by 5.4% and the ZBL formula's by 9.7%. In its changes between pairs, of a mean 0.61 Å, r²SCAN is off by 21% (the mark was a third), with the right sign in 219 of the 222 over 0.1 Å.", "free_atoms_in_r²SCAN": {"Si": {"spin": 2, "highest_filled_level_eV": -4.9}, "Cu": {"spin": 1, "highest_filled_level_eV": -4.91}}, "energies_eV": [{"distance_Å": 0.2, "r²SCAN": 7745.2, "LDA": 7730.8, "PBE0": 7741.7, "ωB97M-V": 7745.8, "Hartree–Fock": 7745.1, "MP2": 7746.6, "CCSD(T)": 7744.7, "ZBL": 7696.3, "Kr–C": 7823.9, "Molière": 7564.4}, {"distance_Å": 0.25, "r²SCAN": 4888.6, "LDA": 4876.9, "PBE0": 4886.2, "ωB97M-V": 4889.4, "Hartree–Fock": 4891.0, "MP2": 4892.0, "CCSD(T)": 4890.1, "ZBL": 4795.2, "Kr–C": 4938.1, "Molière": 4852.8}, {"distance_Å": 0.3, "r²SCAN": 3191.4, "LDA": 3182.2, "PBE0": 3189.7, "ωB97M-V": 3192.3, "Hartree–Fock": 3192.7, "MP2": 3193.9, "CCSD(T)": 3192.0, "ZBL": 3158.8, "Kr–C": 3296.6, "Molière": 3321.4}, {"distance_Å": 0.35, "r²SCAN": 2161.0, "LDA": 2152.5, "PBE0": 2160.3, "ωB97M-V": 2162.2, "Hartree–Fock": 2165.1, "MP2": 2164.8, "CCSD(T)": 2163.2, "ZBL": 2168.2, "Kr–C": 2289.5, "Molière": 2380.0}, {"distance_Å": 0.4, "r²SCAN": 1502.8, "LDA": 1495.5, "PBE0": 1502.0, "ωB97M-V": 1503.7, "Hartree–Fock": 1506.4, "MP2": 1505.6, "CCSD(T)": 1504.5, "ZBL": 1537.0, "Kr–C": 1638.2, "Molière": 1763.0}, {"distance_Å": 0.45, "r²SCAN": 1074.0, "LDA": 1068.0, "PBE0": 1073.2, "ωB97M-V": 1074.8, "Hartree–Fock": 1076.1, "MP2": 1076.4, "CCSD(T)": 1075.3, "ZBL": 1118.2, "Kr–C": 1200.1, "Molière": 1338.4}, {"distance_Å": 0.5, "r²SCAN": 789.4, "LDA": 784.3, "PBE0": 788.7, "ωB97M-V": 790.2, "Hartree–Fock": 790.7, "MP2": 791.6, "CCSD(T)": 790.3, "ZBL": 831.1, "Kr–C": 896.4, "Molière": 1034.9}, {"distance_Å": 0.6, "r²SCAN": 457.9, "LDA": 454.2, "PBE0": 457.7, "ωB97M-V": 458.7, "Hartree–Fock": 459.6, "MP2": 460.1, "CCSD(T)": 459.0, "ZBL": 483.0, "Kr–C": 524.1, "Molière": 643.4}, {"distance_Å": 0.7, "r²SCAN": 268.6, "LDA": 265.6, "PBE0": 268.8, "ωB97M-V": 269.5, "Hartree–Fock": 270.8, "MP2": 270.0, "CCSD(T)": 269.6, "ZBL": 295.7, "Kr–C": 322.0, "Molière": 414.6}, {"distance_Å": 0.8, "r²SCAN": 153.3, "LDA": 151.3, "PBE0": 153.8, "ωB97M-V": 154.3, "Hartree–Fock": 155.0, "MP2": 154.2, "CCSD(T)": 154.0, "ZBL": 188.1, "Kr–C": 205.5, "Molière": 273.6}, {"distance_Å": 0.9, "r²SCAN": 89.32, "LDA": 87.89, "PBE0": 89.88, "ωB97M-V": 90.25, "Hartree–Fock": 90.87, "MP2": 90.06, "CCSD(T)": 89.88, "ZBL": 123.2, "Kr–C": 135.1, "Molière": 183.6}, {"distance_Å": 1.0, "r²SCAN": 53.57, "LDA": 52.46, "PBE0": 54.16, "ωB97M-V": 54.45, "Hartree–Fock": 55.15, "MP2": 54.23, "CCSD(T)": 54.12, "ZBL": 82.68, "Kr–C": 90.96, "Molière": 124.9}, {"distance_Å": 1.1, "r²SCAN": 32.87, "LDA": 31.96, "PBE0": 33.47, "ωB97M-V": 33.7, "Hartree–Fock": 34.61, "MP2": 33.45, "CCSD(T)": 33.45, "ZBL": 56.6, "Kr–C": 62.35, "Molière": 85.83}, {"distance_Å": 1.2, "r²SCAN": 20.31, "LDA": 19.53, "PBE0": 20.91, "ωB97M-V": 21.1, "Hartree–Fock": 22.27, "MP2": 20.79, "CCSD(T)": 20.93, "ZBL": 39.42, "Kr–C": 43.37, "Molière": 59.48}, {"distance_Å": 1.3, "r²SCAN": 12.33, "LDA": 11.64, "PBE0": 12.93, "ωB97M-V": 13.09, "Hartree–Fock": 14.5, "MP2": 12.72, "CCSD(T)": 12.98, "ZBL": 27.88, "Kr–C": 30.52, "Molière": 41.51}, {"distance_Å": 1.4, "r²SCAN": 7.101, "LDA": 6.26, "PBE0": 7.69, "ωB97M-V": 7.828, "Hartree–Fock": 9.429, "MP2": 7.414, "CCSD(T)": 7.767, "ZBL": 19.99, "Kr–C": 21.68, "Molière": 29.14}, {"distance_Å": 1.5, "r²SCAN": 3.612, "LDA": 2.628, "PBE0": 4.205, "ωB97M-V": 4.12, "Hartree–Fock": 6.025, "MP2": 3.73, "CCSD(T)": 4.116, "ZBL": 14.53, "Kr–C": 15.51, "Molière": 20.56}, {"distance_Å": 1.6, "r²SCAN": 1.14, "LDA": 0.219, "PBE0": 1.722, "ωB97M-V": 1.632, "Hartree–Fock": 3.711, "MP2": 1.224, "CCSD(T)": 1.641, "ZBL": 10.68, "Kr–C": 11.17, "Molière": 14.57}, {"distance_Å": 1.8, "r²SCAN": -1.518, "LDA": -2.321, "PBE0": -0.982, "ωB97M-V": -1.067, "Hartree–Fock": 1.073, "MP2": -1.362, "CCSD(T)": -1.033, "ZBL": 5.965, "Kr–C": 5.88, "Molière": 7.405}, {"distance_Å": 2.0, "r²SCAN": -2.469, "LDA": -3.177, "PBE0": -2.002, "ωB97M-V": -2.073, "Hartree–Fock": -0.083, "MP2": -2.192, "CCSD(T)": -2.016, "ZBL": 3.459, "Kr–C": 3.143, "Molière": 3.809}], "closest_approach": {"about": "The turning point of a head-on collision with that energy in the centre-of-mass frame, by interpolating each method's energies.", "values": [{"energy_eV": 1, "distance_Å": {"r²SCAN": 1.607, "LDA": 1.562, "PBE0": 1.639, "ωB97M-V": 1.634, "Hartree–Fock": 1.808, "MP2": 1.612, "CCSD(T)": 1.634, "ZBL": 2.503, "Kr–C": 2.375, "Molière": 2.411}, "formulas'_errors_in_%_of_r²SCAN's_distance": {"ZBL": 55.7, "Kr–C": 47.7, "Molière": 50.0}, "of_the_methods_but_Hartree–Fock": {"spread_in_%_of_r²SCAN's_distance": 4.8, "against_ZBL": "all stop the atoms closer together"}}, {"energy_eV": 3, "distance_Å": {"r²SCAN": 1.522, "LDA": 1.488, "PBE0": 1.544, "ωB97M-V": 1.54, "Hartree–Fock": 1.641, "MP2": 1.525, "CCSD(T)": 1.54, "ZBL": 2.054, "Kr–C": 2.015, "Molière": 2.073}, "formulas'_errors_in_%_of_r²SCAN's_distance": {"ZBL": 35.0, "Kr–C": 32.4, "Molière": 36.2}, "of_the_methods_but_Hartree–Fock": {"spread_in_%_of_r²SCAN's_distance": 3.7, "against_ZBL": "all stop the atoms closer together"}}, {"energy_eV": 10, "distance_Å": {"r²SCAN": 1.34, "LDA": 1.327, "PBE0": 1.351, "ωB97M-V": 1.354, "Hartree–Fock": 1.387, "MP2": 1.346, "CCSD(T)": 1.352, "ZBL": 1.622, "Kr–C": 1.634, "Molière": 1.711}, "formulas'_errors_in_%_of_r²SCAN's_distance": {"ZBL": 21.1, "Kr–C": 22.0, "Molière": 27.7}, "of_the_methods_but_Hartree–Fock": {"spread_in_%_of_r²SCAN's_distance": 2.1, "against_ZBL": "all stop the atoms closer together"}}, {"energy_eV": 30, "distance_Å": {"r²SCAN": 1.119, "LDA": 1.113, "PBE0": 1.123, "ωB97M-V": 1.125, "Hartree–Fock": 1.132, "MP2": 1.123, "CCSD(T)": 1.123, "ZBL": 1.278, "Kr–C": 1.305, "Molière": 1.392}, "formulas'_errors_in_%_of_r²SCAN's_distance": {"ZBL": 14.3, "Kr–C": 16.6, "Molière": 24.4}, "of_the_methods_but_Hartree–Fock": {"spread_in_%_of_r²SCAN's_distance": 1.1, "against_ZBL": "all stop the atoms closer together"}}, {"energy_eV": 100, "distance_Å": {"r²SCAN": 0.879, "LDA": 0.876, "PBE0": 0.88, "ωB97M-V": 0.88, "Hartree–Fock": 0.882, "MP2": 0.88, "CCSD(T)": 0.88, "ZBL": 0.952, "Kr–C": 0.976, "Molière": 1.059}, "formulas'_errors_in_%_of_r²SCAN's_distance": {"ZBL": 8.3, "Kr–C": 11.0, "Molière": 20.5}, "of_the_methods_but_Hartree–Fock": {"spread_in_%_of_r²SCAN's_distance": 0.5, "against_ZBL": "all stop the atoms closer together"}}, {"energy_eV": 300, "distance_Å": {"r²SCAN": 0.68, "LDA": 0.678, "PBE0": 0.68, "ωB97M-V": 0.68, "Hartree–Fock": 0.681, "MP2": 0.68, "CCSD(T)": 0.68, "ZBL": 0.697, "Kr–C": 0.715, "Molière": 0.777}, "formulas'_errors_in_%_of_r²SCAN's_distance": {"ZBL": 2.6, "Kr–C": 5.3, "Molière": 14.4}, "of_the_methods_but_Hartree–Fock": {"spread_in_%_of_r²SCAN's_distance": 0.4, "against_ZBL": "all stop the atoms closer together"}}, {"energy_eV": 1000, "distance_Å": {"r²SCAN": 0.4612, "LDA": 0.4603, "PBE0": 0.4611, "ωB97M-V": 0.4614, "Hartree–Fock": 0.4615, "MP2": 0.4616, "CCSD(T)": 0.4614, "ZBL": 0.4684, "Kr–C": 0.4809, "Molière": 0.507}, "formulas'_errors_in_%_of_r²SCAN's_distance": {"ZBL": 1.6, "Kr–C": 4.3, "Molière": 9.9}, "of_the_methods_but_Hartree–Fock": {"spread_in_%_of_r²SCAN's_distance": 0.3, "against_ZBL": "all stop the atoms closer together"}}, {"energy_eV": 3000, "distance_Å": {"r²SCAN": 0.3077, "LDA": 0.3073, "PBE0": 0.3076, "ωB97M-V": 0.3077, "Hartree–Fock": 0.3077, "MP2": 0.3078, "CCSD(T)": 0.3077, "ZBL": 0.3066, "Kr–C": 0.3125, "Molière": 0.3147}, "formulas'_errors_in_%_of_r²SCAN's_distance": {"ZBL": -0.4, "Kr–C": 1.6, "Molière": 2.3}, "of_the_methods_but_Hartree–Fock": {"spread_in_%_of_r²SCAN's_distance": 0.2, "against_ZBL": "all stop the atoms farther apart"}}]}, "momentum_transfer_cross_section": {"about": "The classical scattering integral of 1 − cos θ over the impact area, at that energy in the centre-of-mass frame, by our own quadrature. A calculated curve counts only where it's positive, so the pair's attraction is left out. The nuclear stopping is the energy that the moving atom loses to one at rest, integrated over the impact area, and so is that area times half its loss in a head-on collision. It's for the elements' mean masses, and leaves out electronic stopping.", "values": [{"energy_eV": 100, "area_Å²": {"r²SCAN": 2.84, "LDA": 2.82, "PBE0": 2.85, "ωB97M-V": 2.85, "Hartree–Fock": 2.85, "MP2": 2.85, "CCSD(T)": 2.85, "ZBL": 3.43, "Kr–C": 3.6, "Molière": 4.2}, "formulas'_errors_in_%_of_r²SCAN's_area": {"ZBL": 20.8, "Kr–C": 27.0, "Molière": 48.1}, "nuclear_stopping": {"Si on Cu": {"energy_in_the_laboratory_eV": 144, "eV_Å²": {"r²SCAN": 174.0, "ZBL": 210.0}}, "Cu on Si": {"energy_in_the_laboratory_eV": 326, "eV_Å²": {"r²SCAN": 394.0, "ZBL": 475.0}}}}, {"energy_eV": 300, "area_Å²": {"r²SCAN": 1.74, "LDA": 1.74, "PBE0": 1.74, "ωB97M-V": 1.75, "Hartree–Fock": 1.75, "MP2": 1.75, "CCSD(T)": 1.75, "ZBL": 1.91, "Kr–C": 2.01, "Molière": 2.38}, "formulas'_errors_in_%_of_r²SCAN's_area": {"ZBL": 9.3, "Kr–C": 15.2, "Molière": 36.7}, "nuclear_stopping": {"Si on Cu": {"energy_in_the_laboratory_eV": 433, "eV_Å²": {"r²SCAN": 321.0, "ZBL": 351.0}}, "Cu on Si": {"energy_in_the_laboratory_eV": 979, "eV_Å²": {"r²SCAN": 726.0, "ZBL": 793.0}}}}, {"energy_eV": 1000, "area_Å²": {"r²SCAN": 0.878, "LDA": 0.874, "PBE0": 0.877, "ωB97M-V": 0.879, "Hartree–Fock": 0.878, "MP2": 0.88, "CCSD(T)": 0.879, "ZBL": 0.905, "Kr–C": 0.955, "Molière": 1.1}, "formulas'_errors_in_%_of_r²SCAN's_area": {"ZBL": 3.0, "Kr–C": 8.7, "Molière": 25.1}, "nuclear_stopping": {"Si on Cu": {"energy_in_the_laboratory_eV": 1442, "eV_Å²": {"r²SCAN": 538.0, "ZBL": 555.0}}, "Cu on Si": {"energy_in_the_laboratory_eV": 3263, "eV_Å²": {"r²SCAN": 1220.0, "ZBL": 1250.0}}}}, {"energy_eV": 3000, "area_Å²": {"r²SCAN": 0.408, "LDA": 0.407, "PBE0": 0.408, "ωB97M-V": 0.408, "Hartree–Fock": 0.409, "MP2": 0.409, "CCSD(T)": 0.408, "ZBL": 0.411, "Kr–C": 0.431, "Molière": 0.459}, "formulas'_errors_in_%_of_r²SCAN's_area": {"ZBL": 0.7, "Kr–C": 5.5, "Molière": 12.3}, "nuclear_stopping": {"Si on Cu": {"energy_in_the_laboratory_eV": 4326, "eV_Å²": {"r²SCAN": 751.0, "ZBL": 756.0}}, "Cu on Si": {"energy_in_the_laboratory_eV": 9788, "eV_Å²": {"r²SCAN": 1700.0, "ZBL": 1710.0}}}}]}, "electronic_states": {"about": "In r²SCAN. The screening is the energy as a share of the bare nuclei's repulsion. The spin is the excess of electrons with one spin over those with the other, or 2S. Where S² is well over S(S + 1), the determinant mixes several spin states, and its spin needn't be the true ground state's. Other methods' spins are given where their lowest configuration's differs. A dipole is positive if the second atom's end is. The next configuration's energy is over the lowest's, and is given only where one that was run lies within 1 eV. It has to differ in its numbers of σ, π, δ or φ electrons, or of doubly filled orbitals.", "values": [{"distance_Å": 0.2, "screening": 0.265, "electrons": "19 σ, 20 π, 4 δ", "spin": 1, "S²": 0.75, "highest_filled_level_eV": -3.93, "dipole_D": 0.34, "starts_tried": 8}, {"distance_Å": 0.25, "screening": 0.209, "electrons": "20 σ, 19 π, 4 δ", "spin": 1, "S²": 0.76, "highest_filled_level_eV": -3.36, "dipole_D": -4.95, "starts_tried": 15}, {"distance_Å": 0.3, "screening": 0.164, "electrons": "20 σ, 19 π, 4 δ", "spin": 1, "S²": 0.76, "highest_filled_level_eV": -3.23, "dipole_D": -4.47, "starts_tried": 15}, {"distance_Å": 0.35, "screening": 0.129, "electrons": "20 σ, 19 π, 4 δ", "spin": 1, "S²": 0.9, "highest_filled_level_eV": -2.96, "dipole_D": -1.15, "next_configuration_eV": 0.88, "starts_tried": 14}, {"distance_Å": 0.4, "screening": 0.103, "electrons": "20 σ, 19 π, 4 δ", "spin": 1, "S²": 0.75, "highest_filled_level_eV": -4.56, "dipole_D": 0.5, "starts_tried": 7}, {"distance_Å": 0.45, "screening": 0.0827, "electrons": "19 σ, 20 π, 4 δ", "spin": 1, "S²": 0.76, "highest_filled_level_eV": -5.99, "dipole_D": 1.95, "next_configuration_eV": 0.92, "starts_tried": 7}, {"distance_Å": 0.5, "screening": 0.0675, "electrons": "19 σ, 20 π, 4 δ", "spin": 1, "S²": 0.76, "highest_filled_level_eV": -6.69, "dipole_D": 2.02, "starts_tried": 7}, {"distance_Å": 0.6, "screening": 0.047, "electrons": "19 σ, 20 π, 4 δ", "spin": 1, "S²": 0.76, "highest_filled_level_eV": -6.58, "dipole_D": 2.92, "starts_tried": 9}, {"distance_Å": 0.7, "screening": 0.0322, "electrons": "21 σ, 18 π, 4 δ", "spin": 3, "S²": 3.76, "highest_filled_level_eV": -5.92, "dipole_D": 1.74, "spin_in_other_methods": {"LDA": 1}, "next_configuration_eV": 0.13, "starts_tried": 13}, {"distance_Å": 0.8, "screening": 0.021, "electrons": "21 σ, 18 π, 4 δ", "spin": 3, "S²": 3.76, "highest_filled_level_eV": -5.63, "dipole_D": 0.52, "next_configuration_eV": 0.7, "starts_tried": 13}, {"distance_Å": 0.9, "screening": 0.0138, "electrons": "21 σ, 18 π, 4 δ", "spin": 3, "S²": 3.75, "highest_filled_level_eV": -5.63, "dipole_D": 0.11, "starts_tried": 12}, {"distance_Å": 1.0, "screening": 0.00916, "electrons": "21 σ, 18 π, 4 δ", "spin": 3, "S²": 3.76, "highest_filled_level_eV": -5.74, "dipole_D": 0.05, "starts_tried": 11}, {"distance_Å": 1.1, "screening": 0.00618, "electrons": "21 σ, 18 π, 4 δ", "spin": 3, "S²": 3.76, "highest_filled_level_eV": -5.55, "dipole_D": 0.17, "starts_tried": 11}, {"distance_Å": 1.2, "screening": 0.00417, "electrons": "21 σ, 18 π, 4 δ", "spin": 3, "S²": 3.76, "highest_filled_level_eV": -5.3, "dipole_D": 0.37, "next_configuration_eV": 0.83, "starts_tried": 12}, {"distance_Å": 1.3, "screening": 0.00274, "electrons": "21 σ, 18 π, 4 δ", "spin": 3, "S²": 3.76, "highest_filled_level_eV": -5.13, "dipole_D": 0.62, "next_configuration_eV": 0.49, "starts_tried": 12}, {"distance_Å": 1.4, "screening": 0.0017, "electrons": "21 σ, 18 π, 4 δ", "spin": 3, "S²": 3.76, "highest_filled_level_eV": -4.99, "dipole_D": 0.87, "spin_in_other_methods": {"LDA": 1, "ωB97M-V": 1}, "next_configuration_eV": 0.21, "starts_tried": 13}, {"distance_Å": 1.5, "screening": 0.000927, "electrons": "22 σ, 17 π, 4 δ", "spin": 1, "S²": 0.76, "highest_filled_level_eV": -4.82, "dipole_D": 0.79, "spin_in_other_methods": {"Hartree–Fock": 3}, "next_configuration_eV": 0.02, "starts_tried": 13}, {"distance_Å": 1.6, "screening": 0.000312, "electrons": "22 σ, 17 π, 4 δ", "spin": 1, "S²": 0.76, "highest_filled_level_eV": -4.72, "dipole_D": 1.01, "spin_in_other_methods": {"Hartree–Fock": 3}, "next_configuration_eV": 0.21, "starts_tried": 15}, {"distance_Å": 1.8, "screening": -0.000467, "electrons": "22 σ, 17 π, 4 δ", "spin": 1, "S²": 0.76, "highest_filled_level_eV": -4.59, "dipole_D": 1.3, "spin_in_other_methods": {"Hartree–Fock": 3}, "next_configuration_eV": 0.49, "starts_tried": 14}, {"distance_Å": 2.0, "screening": -0.000845, "electrons": "22 σ, 17 π, 4 δ", "spin": 1, "S²": 0.76, "highest_filled_level_eV": -4.53, "dipole_D": 1.37, "spin_in_other_methods": {"Hartree–Fock": 3}, "next_configuration_eV": 0.64, "starts_tried": 14}]}, "convergence_with_the_basis": [{"distance_Å": 0.3, "r²SCAN_eV": {"double_zeta": 3236.9, "triple_zeta": 3191.4, "quadruple_zeta": 3188.9}, "triple_over_quadruple_in_%": 0.1}, {"distance_Å": 0.7, "r²SCAN_eV": {"double_zeta": 271.1, "triple_zeta": 268.6, "quadruple_zeta": 268.5}, "triple_over_quadruple_in_%": 0.1}, {"distance_Å": 1.1, "r²SCAN_eV": {"double_zeta": 33.41, "triple_zeta": 32.87, "quadruple_zeta": 32.8}, "triple_over_quadruple_in_%": 0.2}, {"distance_Å": 1.5, "r²SCAN_eV": {"double_zeta": 3.835, "triple_zeta": 3.612, "quadruple_zeta": 3.586}, "triple_over_quadruple_in_%": 0.7}], "against_VASP": {"about": "How close VASP's PAW files can come. These are other runs than those above: r²SCAN without spin and with Fermi smearing of 0.3 eV, for the pair and its atoms, so that both codes treat spin and occupations alike. The values are free energies. VASP had its PBE-made files, a cubic box of 11 Å and the stated cutoff. Its error is against PySCF with all electrons, and includes those of its frozen cores, its overlapping spheres, its cutoff and its box, and that of PySCF's basis. The box's reached 3.5% in tests with Cs, at 3 eV. VASP's error is given as a percentage only where the all-electron repulsion is over 3 eV. A null is a run that didn't converge or finish, as VASP's may not where its spheres overlap far.", "values": [{"distance_Å": 0.8, "all_electrons_eV": 153.6, "VASP_eV": {"Si and Cu at 400 eV": 61.8, "Si and Cu_pv at 400 eV": 62.21, "Si_sv_GW and Cu_sv_GW at 900 eV": 228.2}, "error_in_%": {"Si and Cu at 400 eV": -59.8, "Si and Cu_pv at 400 eV": -59.5, "Si_sv_GW and Cu_sv_GW at 900 eV": 48.6}}, {"distance_Å": 0.9, "all_electrons_eV": 89.73, "VASP_eV": {"Si and Cu at 400 eV": 44.06, "Si and Cu_pv at 400 eV": 44.81, "Si_sv_GW and Cu_sv_GW at 900 eV": 124.7}, "error_in_%": {"Si and Cu at 400 eV": -50.9, "Si and Cu_pv at 400 eV": -50.1, "Si_sv_GW and Cu_sv_GW at 900 eV": 39.0}}, {"distance_Å": 1.0, "all_electrons_eV": 54.04, "VASP_eV": {"Si and Cu at 400 eV": 33.08, "Si and Cu_pv at 400 eV": 34.58, "Si_sv_GW and Cu_sv_GW at 900 eV": 68.85}, "error_in_%": {"Si and Cu at 400 eV": -38.8, "Si and Cu_pv at 400 eV": -36.0, "Si_sv_GW and Cu_sv_GW at 900 eV": 27.4}}, {"distance_Å": 1.1, "all_electrons_eV": 33.28, "VASP_eV": {"Si and Cu at 400 eV": 24.96, "Si and Cu_pv at 400 eV": 26.48, "Si_sv_GW and Cu_sv_GW at 900 eV": 38.74}, "error_in_%": {"Si and Cu at 400 eV": -25.0, "Si and Cu_pv at 400 eV": -20.4, "Si_sv_GW and Cu_sv_GW at 900 eV": 16.4}}, {"distance_Å": 1.2, "all_electrons_eV": 20.55, "VASP_eV": {"Si and Cu at 400 eV": 18.05, "Si and Cu_pv at 400 eV": 19.05, "Si_sv_GW and Cu_sv_GW at 900 eV": 22.26}, "error_in_%": {"Si and Cu at 400 eV": -12.2, "Si and Cu_pv at 400 eV": -7.3, "Si_sv_GW and Cu_sv_GW at 900 eV": 8.4}}, {"distance_Å": 1.3, "all_electrons_eV": 12.35, "VASP_eV": {"Si and Cu at 400 eV": 12.04, "Si and Cu_pv at 400 eV": 12.5, "Si_sv_GW and Cu_sv_GW at 900 eV": 12.83}, "error_in_%": {"Si and Cu at 400 eV": -2.5, "Si and Cu_pv at 400 eV": 1.2, "Si_sv_GW and Cu_sv_GW at 900 eV": 3.8}}, {"distance_Å": 1.4, "all_electrons_eV": 6.904, "VASP_eV": {"Si and Cu at 400 eV": 7.129, "Si and Cu_pv at 400 eV": 7.229, "Si_sv_GW and Cu_sv_GW at 900 eV": 7.034}, "error_in_%": {"Si and Cu at 400 eV": 3.3, "Si and Cu_pv at 400 eV": 4.7, "Si_sv_GW and Cu_sv_GW at 900 eV": 1.9}}, {"distance_Å": 1.5, "all_electrons_eV": 3.239, "VASP_eV": {"Si and Cu at 400 eV": 3.46, "Si and Cu_pv at 400 eV": 3.43, "Si_sv_GW and Cu_sv_GW at 900 eV": 3.276}, "error_in_%": {"Si and Cu at 400 eV": 6.8, "Si and Cu_pv at 400 eV": 5.9, "Si_sv_GW and Cu_sv_GW at 900 eV": 1.2}}, {"distance_Å": 1.6, "all_electrons_eV": 0.784, "VASP_eV": {"Si and Cu at 400 eV": 0.91, "Si and Cu_pv at 400 eV": 0.858, "Si_sv_GW and Cu_sv_GW at 900 eV": 0.788}}, {"distance_Å": 1.8, "all_electrons_eV": -1.848, "VASP_eV": {"Si and Cu at 400 eV": -1.812, "Si and Cu_pv at 400 eV": -1.844, "Si_sv_GW and Cu_sv_GW at 900 eV": -1.861}}, {"distance_Å": 2.0, "all_electrons_eV": -2.775, "VASP_eV": {"Si and Cu at 400 eV": -2.761, "Si and Cu_pv at 400 eV": -2.786, "Si_sv_GW and Cu_sv_GW at 900 eV": -2.789}}]}, "run_times": ["a free atom's levels in PySCF, in r²SCAN and then Hartree–Fock, to choose its frozen core, 2 runs (1 atoms): 2 to 3 s each on 16 vCPUs (AMD EPYC).", "all-electron runs of a free atom in PySCF: a search of its configurations in r²SCAN, and then LDA, PBE0, ωB97M-V, Hartree–Fock, MP2 and CCSD(T), 2 runs (1 atoms): 12 to 32 s each on 16 vCPUs (AMD EPYC).", "all-electron runs of the pair at each distance in PySCF: a search of its configurations in r²SCAN, and then LDA, PBE0, ωB97M-V, Hartree–Fock, MP2 and CCSD(T) (2 atoms): 2,133 s on 16 vCPUs (AMD EPYC).", "a search of the pair's configurations, in all-electron Hartree–Fock in PySCF (2 atoms): 270 s on 16 vCPUs (AMD EPYC).", "all-electron runs of a free atom in PySCF, from each high-spin filling of its s and d orbitals: r²SCAN, LDA, PBE0, ωB97M-V, Hartree–Fock, MP2 and CCSD(T) (1 atoms): 25 s on 16 vCPUs (Intel Xeon).", "all-electron r²SCAN single points without spin in PySCF, of the pair and its atoms (2 atoms): 81 s on 16 vCPUs (Intel Xeon)."]}